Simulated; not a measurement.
{"formula": "V3Ge", "space_group": "Pm-3n", "property": "the elastic constants, and the bulk, shear and Young's moduli", "method": {"name": "small strains, starting from the crystal as relaxed in PBEsol", "program": "our DFT code", "run_in": "PBEsol", "as_run": ["Our DFT code strained the relaxed crystal, in PBEsol."], "in_general": "The cell is strained slightly along each independent direction, its atoms are relaxed, and the elastic constants are read from the stresses, in the ground state's own method and magnetic order. The moduli are Hill's means for a dense polycrystal at 0 K. They say how a perfect crystal gives at first, and nothing of when it yields or breaks. Our DFT code, VASP or ABINIT gives the forces and stresses, and our own scripts fit the constants to them. Outside our DFT code they also relax the atoms, and they correct VASP's stress for its cutoff."}, "notes": ["Our DFT code strained the relaxed crystal, in PBEsol."], "structure": {"cell": {"a": 4.705}, "sites": [["V", "6c", 0.25, 0, 0.5], ["Ge", "2a", 0, 0, 0]], "relaxed_in": "PBEsol", "starting_structure": "a measured one from the Crystallography Open Database"}, "values": {"bulk_modulus_in_GPa": 202, "shear_modulus_in_GPa": 48, "Young's_modulus_in_GPa": 134}, "notes_on_the_results": {"notes": ["Elastic constants in GPa (atoms relaxed under strains of about 2%): C₁₁ = 252, C₁₂ = 176, C₄₄ = 56.6.", "A polycrystal, by Hill's mean: bulk modulus 202 GPa, shear modulus 48.1 GPa, Young's modulus 134 GPa, Poisson's ratio 0.39."]}, "run_times": {"this_calculation": ["Our DFT code, PBEsol relaxation in a fixed cell for the elastic constants, 2 runs (8 atoms, 15×15×15 k-mesh): 31 s (5 steps) and 62 s (7 steps) on 16 vCPUs (AMD EPYC)."]}}